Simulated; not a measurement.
{"formula": "Ca3SnO", "space_group": "Pm-3m", "property": "Raman spectrum", "method": {"name": "harmonic modes at Γ, from force constants by perturbation theory in r²SCAN", "program": "The DFT code, with our own scripts for the modes and their symmetries", "known_error": "In our tests on 40 insulators, half of 110 measured Raman lines were met within 1.4%, and nine in ten within 7%."}, "notes": ["The values leave out spin–orbit coupling.", "The remaining notes are on the crystal's structure and ground state.", "With spin–orbit coupling a gap in r²SCAN is usually too narrow, so it needn't be nearer the real one than the gap without."], "caution": "The crystal's structure or ground state is in some doubt; see the notes after the results.", "values": {"lines_allowed_by_symmetry": 0, "strongest_line_cm-1": null, "strongest_line_percent_of_area": null, "strongest_line_efficiency_1e-9_per_cm_per_sr": 0, "total_efficiency_1e-9_per_cm_per_sr": 0, "lines": [], "optical_modes_by_where_symmetry_allows_them": {"infrared": "3T1u", "neither Raman nor infrared": "T2u"}}, "structure": {"cell": {"a": 4.817}, "sites": [["Ca", "3c", 0, 0.5, 0.5], ["Sn", "1a", 0, 0, 0], ["O", "1b", 0.5, 0.5, 0.5]], "relaxed_in": "r²SCAN", "starting_structure": "a measured one from the Crystallography Open Database"}, "ground_state": {"method": "r²SCAN", "program": "dft", "energy_above_hull_meV_per_atom": 0, "magnetic_order": "none"}, "notes_on_the_results": {"notes": ["There is no first-order Raman line. Weaker scattering by pairs of phonons isn't calculated.", "A separate calculation of its harmonic spectrum, by frozen waves, found no imaginary mode at its own wavevectors.", "The remaining notes are on the crystal's structure and ground state.", "In r²SCAN, a gap as narrow as this crystal's is often half the real one, or less."]}, "run_times": {"this_property": ["r²SCAN DFPT Γ-point phonons with their ground state (5 atoms, 500 k-points): 26 s on 16 vCPUs (AMD EPYC)."]}}